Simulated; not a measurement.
{"formula": "MgAg4Zn2", "space_group": "I4/mmm", "property": "optical response and colour of a metal", "method": {"name": "r²SCAN", "program": "dft", "known_error": "In our tests on 21 metals, its reflectance near 633 nm missed the measured one by 4 percentage points in the median, but by 19 to 28 in copper, TiN and AuAl₂, and in an earlier test by 38 in VN."}, "notes": ["The spectrum is that of independent particles, without local fields or spin–orbit coupling. The free electrons' damping isn't calculated, but taken as 0.1 eV. The transitions between bands are smeared by 0.1 eV, and their lifetimes, which would smooth peaks and dips, are left out.", "A reflectance is a flat surface's at normal incidence, and the colour is that of its mirror reflection in daylight. They and ε are means over polarisations. The film is free-standing and has that mean ε, and the sunlight is AM1.5G. The sphere is far smaller than the wavelength, and a value for a range is a mean over photon energy.", "r²SCAN puts the filled d bands of Ag too high, so any transitions from them begin too low, in a true metal by some tenths of an eV.", "The lowest plasmon is taken as the first energy at which ε₁ rises through zero with an ε₂ under 2, or under 5 if that zero is sharp. The strongest peak of energy loss can lie far higher."], "values": {"unscreened_plasma_energy_of_free_electrons_eV": 7.59, "least_unscreened_plasma_energy_over_polarisations_eV": 7.5, "polarisation_of_plasmon_and_onset": "none, as they are those of the mean ε", "lowest_plasmon_eV": 7.95, "interband_onset_eV": null, "reflectance_percent": {"450 nm": 82, "550 nm": 82, "633 nm": 82, "650 nm": 81}, "permittivity_at_633_nm": {"ε1": -25, "ε2": 17}, "interband_ε2": {"0.5 eV": 56, "0.75 eV": 48, "1 eV": 30, "1.25 eV": 26, "1.5 eV": 27, "2 eV": 15, "3 eV": 3.8, "5 eV": 2.4}, "plasmonic_quality_−ε1/ε2_at_633_nm": 1.5, "colour_CIELAB": {"L*": 93, "a*": 0, "b*": 0, "C*": 0}, "sunlight_absorbed_by_an_opaque_piece_percent": 17, "daylight_through_a_10_nm_film_percent": 24, "width_of_hyperbolic_range_eV": 0.0, "absorption_of_a_small_sphere_in_water_um2_per_um3": {"400 to 700 nm": 10, "700 to 1350 nm": 2.4}, "mean_interband_ε2_from_800_to_2500_nm": 36}, "structure": {"cell": {"a": 6.772, "c": 5.272}, "sites": [["Mg", "2a", 0, 0, 0], ["Ag", "8h", 0.2959, 0.2959, 0], ["Zn", "4d", 0, 0.5, 0.25]], "relaxed_in": "r²SCAN", "starting_structure": "a calculated one from the Alexandria database"}, "ground_state": {"method": "r²SCAN", "program": "dft", "energy_above_hull_meV_per_atom": 77, "magnetic_order": "none"}, "notes_on_the_results": {"notes": ["The free electrons' plasma energy is 7.59 eV (7.6 across c and 7.5 along c). With the transitions between bands, the lowest plasmon lies at 7.95 eV, where the mean ε₁ rises through zero and ε₂, with the free electrons' part, is 1.8. By axis, the lowest plasmons are: 7.86 eV across c and none under 8 eV along c.", "Up to 8 eV, the mean ε₂ of the transitions between bands has a local peak of 2.7 at 5.6 eV. It is already over 1 at 0.3 eV, the lowest energy that is looked at, so no onset is given. A clear window, in which it stays under 1 just above the plasmon, is looked for only where the plasmon lies under 5 eV.", "At 633 nm, depending on the polarisation, it reflects 80% across c and 86% along c, a contrast of 6 points.", "Between 0.5 and 5 eV, a small sphere of it in water absorbs with its most prominent peak at 4.00 eV, where its cross-section for each volume is 207 μm² per μm³ and ε is −3.8 + 1.7i for the polarisation that absorbs most. The sphere's plasmon needs ε₁ near −3.5 and a small ε₂.", "From 7.85 eV to 8 eV, the highest that is looked at, ε₁ is negative for one polarisation and positive for another. But to count as hyperbolic it has to be larger in size than ε₂ in both, and no such range is 0.05 eV wide. Within that stretch it comes nearest at 7.98 eV, where ε is 0.04 + 1.8i across c and −0.04 + 1.7i along c.", "The remaining notes are on the crystal's structure and ground state.", "The crystal's relaxation began in space group C2/m with 7 atoms in the primitive cell, and ended within 0.03 Å of the higher symmetry of space group I4/mmm."]}, "run_times": {"this_property": ["r²SCAN single point with independent-particle optics (7 atoms, 500 k-points, 250-point k-mesh for the optics, 93 bands, k·p interpolation between the k-points): 61 s on 4 vCPUs (AMD EPYC)."]}}